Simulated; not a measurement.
{"formula": "ZnMn2O4", "space_group": "I4_1/amd", "property": "the phonon spectrum, its stability, and the vibrational entropy and zero-point energy", "method": {"name": "harmonic phonons, starting from the crystal as relaxed in r²SCAN+U (U = 1.7 eV on Mn)", "program": "dft", "settings": {"functional": "r2SCAN+U"}, "run_in": "r²SCAN+U", "as_run": ["Harmonic phonons with r²SCAN+U, by frozen waves at 5 distinct wavevectors, interpolated by phonopy from a superlattice that is at least 11 Å across. With its moments it has less symmetry than is printed, which can split modes. The LO–TO splitting is from Born charges and ε∞ found by perturbation theory with PBEsol+U, on the crystal as relaxed in that."], "by_quantity": ["standard entropy: r²SCAN+U, harmonic, at 298 K", "heat capacity: r²SCAN+U, harmonic, at constant volume, at 298 K", "highest phonon at Γ without LO–TO splitting: r²SCAN+U, harmonic"], "in_general": "Force constants come from frozen waves, after relaxing the crystal again if the functional is another, and the LO–TO splitting from Born charges. Anharmonicity is left out, so a structure that heat keeps stable can have imaginary modes. Soft modes depend strongly on the cell, and therefore on the functional. Nine in ten simple crystals' entropies lie within 6% of measured ones (76 tests; CRC Handbook; Robie and Hemingway, 1995). The DFT code gives the forces and Born charges. Our own scripts find the force constants and frequencies at the calculated wavevectors. phonopy interpolates between them, and the scripts sum over its modes."}, "structure": {"origin_choice": 2, "cell": {"a": 5.721, "c": 9.265}, "sites": [["Zn", "4a", 0, 0.75, 0.125], ["Mn", "8d", 0, 0, 0.5], ["O", "16h", 0, 0.0237, 0.2546]], "relaxed_in": "r²SCAN+U (U = 1.7 eV on Mn)", "starting_structure": "a measured one from the Crystallography Open Database"}, "values": {"has_no_imaginary_phonon_by_r²SCAN+U": true, "lowest_optical_phonon_at_Γ_(negative_if_imaginary)_by_r²SCAN+U_in_cm⁻¹": 128, "highest_phonon_at_Γ_without_the_LO_shift_by_r²SCAN+U_in_cm⁻¹": 670, "lowest_phonon_among_the_waves_that_double_the_cell_(negative_if_imaginary)_by_r²SCAN+U_in_cm⁻¹": 90, "most_imaginary_phonon_(negative_or_0_if_there_is_none)_by_r²SCAN+U_in_cm⁻¹": 0, "top_of_the_phonon_spectrum_by_r²SCAN+U_in_cm⁻¹": 702, "mean_phonon_frequency_by_r²SCAN+U_in_cm⁻¹": 364, "ratio_of_the_lowest_phonon_gap's_upper_edge_to_its_lower_(1_if_there_is_no_gap)_by_r²SCAN+U": 1, "zero-point_energy_by_r²SCAN+U_in_meV_per_atom": 67.6, "vibrational_entropy_at_298_K_by_r²SCAN+U_in_J/(K·mol_of_atoms)": 17.9, "harmonic_heat_capacity_at_298_K_by_r²SCAN+U_in_J/(K·mol_of_atoms)": 19.0}, "notes_on_the_results": {"notes": ["Harmonic phonons with r²SCAN+U, by frozen waves at 5 distinct wavevectors, interpolated by phonopy from a superlattice that is at least 11 Å across. With its moments it has less symmetry than is printed, which can split modes. The LO–TO splitting is from Born charges and ε∞ found by perturbation theory with PBEsol+U, on the crystal as relaxed in that.", "Stability: no mode is imaginary at the wavevectors that were calculated, and the interpolation finds none between them, though it can miss a weak instability to a uniform strain.", "At Γ the optical modes are at 128, 129, 158, 168, 168, 169, 171, 178, 213, 222, 251, 264, 279, 291, 292, 308, 317, 363 (×2), 368, 374, 384, 390, 390, 459, 474, 479, 481, 505, 506, 530, 581, 583, 602, 614, 616, 625, 659 and 670 cm⁻¹. That is without the field of a longitudinal wave, with which the highest is 690 cm⁻¹. The whole spectrum's top is 702 cm⁻¹.", "On the zone's boundary, where a wave doubles the cell, the lowest mode at each point is 90 cm⁻¹ at q = (1/2, 0, 1/2), 97 cm⁻¹ at q = (0, 0, 1) and 118 cm⁻¹ at q = (1/2, 1/2, 0). The softest has 54% of its kinetic energy on Mn, 23% on O and 23% on Zn. Mn moves furthest. Here q is in the reciprocal axes of the conventional cell.", "The spectrum has no gap wider than 6 cm⁻¹.", "The mean frequency is 364 cm⁻¹. By element it is 183 for Zn, 281 for Mn and 450 for O. At 298 K the root-mean-square displacement along one axis, averaged over all directions, is 0.075 Å for Zn, 0.066 Å for Mn and 0.074 Å for O.", "The zero-point energy is 67.6 meV per atom, and the vibrational free energy, with it, is 44 meV per atom at 298 K, −37 at 600 K and −201 at 1000 K. At 298 K the entropy is 17.9 and the heat capacity at constant volume 19.0 J/(K·mol of atoms), which is 76% of 3R. These leave out anharmonicity, thermal expansion and the spins' part.", "Dispersion: every mode's frequency in cm⁻¹ along three lines from Γ, in the reciprocal axes of the conventional cell, up to the wave that doubles the primitive cell. A point with * is interpolated. At ζ = 0 the modes have the field of a long wave along that line. The moments make some equivalent directions unlike. Each line is only one of those, and its indices don't say how it lies beside the spins' layers.", "Along (ζ, 0, 0), ζ = 0: 0 (×3), 128, 129, 159, 168, 169, 171, 172, 178, 213, 222, 254, 270, 279, 291, 292, 308, 317, 363, 364, 369, 374, 384, 390 (×2), 459, 474, 479, 481, 505, 530, 578, 581, 583, 602, 615, 625, 659, 670, 690; ζ = 1/2*: 88, 104, 121, 123, 126, 140, 168, 178, 186, 194, 206, 207, 229, 243, 274, 280, 283, 296, 339, 341, 346, 349, 351, 382, 387, 400, 427, 443, 450, 502, 515, 529, 556, 559, 570, 575, 594, 607, 617, 645, 645, 701; ζ = 1: 97 (×2), 112 (×2), 162 (×2), 169 (×2), 187 (×2), 197 (×2), 239 (×2), 254 (×2), 306 (×2), 341 (×2), 371 (×2), 374 (×2), 379 (×2), 470 (×2), 484 (×2), 507 (×2), 509 (×2), 566 (×2), 619 (×2), 628 (×2), 660 (×2).", "Along (ζ, ζ, 0), ζ = 0: 0 (×3), 128, 129, 158, 168, 169, 171, 174, 178, 213, 222, 251, 272, 279, 291, 292, 308, 317, 363 (×2), 370, 374, 384, 390 (×2), 459, 474, 479, 481, 506, 530, 576, 581, 583, 602, 616, 625, 659, 670, 690; ζ = 1/4*: 72, 85, 125, 130, 144, 153, 160, 172, 187, 187, 189, 207, 208, 243, 261, 268, 290, 314, 325, 331, 336, 365, 367, 369, 381, 404, 419, 436, 467, 512, 513, 520, 534, 573, 578, 596, 599, 602, 620, 641, 650, 690; ζ = 1/2: 118 (×2), 132 (×2), 156 (×2), 173 (×2), 190 (×2), 223 (×2), 239 (×2), 266 (×2), 300 (×2), 314 (×2), 327 (×2), 378 (×2), 393 (×2), 445 (×2), 470 (×2), 563 (×2), 575 (×2), 580 (×2), 591 (×2), 620 (×2), 644 (×2).", "Along (0, 0, ζ), ζ = 0: 0 (×3), 128, 129, 158, 168, 168, 169, 171, 178, 213, 222, 251, 264, 279, 291, 308, 317, 363 (×2), 367, 368, 374, 390 (×2), 459, 459, 474, 480, 481, 505, 506, 530, 581, 583, 614, 616, 616, 625, 659, 670; ζ = 1/2*: 59, 62, 103, 124, 125, 165, 167, 168, 173, 178, 180, 214, 232, 246, 255, 272, 297, 309, 324, 356, 366, 368, 371, 374, 385, 386, 463, 466, 478, 483, 488, 507, 507, 524, 573, 574, 617, 618, 620, 629, 657, 668; ζ = 1: 97 (×2), 112 (×2), 162 (×2), 169 (×2), 187 (×2), 197 (×2), 239 (×2), 254 (×2), 306 (×2), 341 (×2), 371 (×2), 374 (×2), 379 (×2), 470 (×2), 484 (×2), 507 (×2), 509 (×2), 566 (×2), 619 (×2), 628 (×2), 660 (×2)."]}, "run_times": {"this_calculation": ["r²SCAN+U single point, 57 runs (spin-polarised): from 9 s (14 atoms, 6×6×6 k-mesh) to 1.8 min (28 atoms, 108 k-points) on 16 vCPUs, summing to 43 min.", "PBEsol+U single point, 4 runs (14 atoms, spin-polarised): from 9 s (32 k-points, light settings) to 17 s (4×4×4 k-mesh) on 4 vCPUs (Intel Xeon), summing to 51 s.", "PBEsol+U single point (14 atoms, 245 k-points, spin-polarised): 6 s on 16 vCPUs (AMD EPYC).", "PBEsol+U search for the lowest filling of the orbitals, 2 runs (14 atoms, 16 k-points, spin-polarised, light settings): 7 to 8 s each on 4 vCPUs (Intel Xeon).", "PBEsol+U relaxation (14 atoms, 4×4×4 k-mesh, spin-polarised, 5 steps): 7 s on 16 vCPUs (AMD EPYC).", "PBEsol+U single point with band energies, 3 runs (14 atoms, 245 k-points, spin-polarised): from 7 s (bands at 45 k-points) to 20 s (bands at 138 k-points) on 16 vCPUs, summing to 39 s.", "PBEsol+U DFPT permittivity and Born charges with their ground state (14 atoms, 144 k-points, 288-point k-mesh for the field's response in a reduced basis, spin-polarised): 1.9 min on 16 vCPUs (AMD EPYC).", "phonopy, phonon spectrum and thermal properties from given force constants (14 atoms): 4 s on 4 vCPUs (AMD EPYC).", "phonopy, phonon dispersion from given force constants (14 atoms): 2 s on 4 vCPUs (AMD EPYC).", "Together these used 12 vCPU-hours."]}}